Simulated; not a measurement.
{"formula": "Ba2MgZn3Ge4", "space_group": "P-4m2", "property": "relaxed structure and formation energy", "method": {"name": "r²SCAN", "program": "dft", "known_error": "On alloys and other crystals with few anions or none in our tests, it missed measured formation enthalpies by 0.05 eV per atom and volumes by 1.5% on average. Its competing phases and elements may have used one too. Put on one zero, their energies agreed within 0.13 meV per atom in nine of ten, but about one magnetic run in fifty ended in another state."}, "notes": ["A learned potential took the relaxation's first steps, and DFT finished it. No distortion of lower symmetry was looked for, except any that an order of spins or orbitals brings, so the crystal may be unstable against one.", "The hull is built from a list of measured and predicted phases of these elements, in the same method. Most of those were relaxed by a learned potential and then loosely by DFT, which in a few left the potential's cell as it was.", "The states at the Fermi level are averaged over about 0.1 eV.", "A label such as Zn1 counts that element's sites, in the structure's order.", "Our list of phases has no other structure of this formula, so none was compared."], "values": {"formation_energy_eV_per_atom": -0.466, "energy_above_hull_meV_per_atom": 8, "cohesive_energy_eV_per_atom": 3.04, "band_gap_eV": 0.0, "states_at_fermi_level_per_eV_per_atom": 0.26, "unenhanced_sommerfeld_coefficient_mJ_per_K2_per_mol_of_atoms": 0.61, "density_g_per_cm3": 5.85, "volume_Å3_per_atom": 22.3, "magnetic_order": "none", "dimensions_of_bonding": 3, "is_polar": false, "nearest_neighbours_Å": {"Zn–Ge": 2.57, "Mg–Ge": 2.71, "Ba–Zn": 3.44}, "neighbours": {"Ba": "6 Zn (4 at 3.44 and 2 at 3.59 Å), 8 Ge (4 at 3.44 and 4 at 3.50 Å) and 2 Mg at 3.59 Å", "Mg": "4 Ge at 2.71 Å, 4 Zn at 3.19 Å and 4 Ba at 3.59 Å", "Zn1": "4 Ge at 2.71 Å, 4 Mg at 3.19 Å and 4 Ba at 3.59 Å", "Zn2": "5 Ge (1 at 2.57 and 4 at 2.65 Å) and 4 Ba at 3.44 Å", "Ge1 and Ge2": "4 Zn at 2.65 Å, 4 Ge at 3.19 Å and 4 Ba at 3.50 Å", "Ge3": "3 Zn (1 at 2.57 and 2 at 2.71 Å), 2 Mg at 2.71 Å and 4 Ba at 3.44 Å"}, "lowest_mixture_of_other_formulas": [{"formula": "BaZn2Ge2", "space_group": "I4/mmm", "share_of_atoms": 0.688, "formation_energy_eV_per_atom": -0.446, "structure_is_from": "the Materials Project"}, {"formula": "BaMg4Ge3", "space_group": "P4/mmm", "share_of_atoms": 0.2, "formation_energy_eV_per_atom": -0.486, "structure_is_from": "the Materials Project"}, {"formula": "Ba3Zn2Ge4", "space_group": "C2/m", "share_of_atoms": 0.113, "formation_energy_eV_per_atom": -0.62, "structure_is_from": "Alexandria"}], "energy_above_that_mixture_meV_per_atom": 8}, "structure": {"cell": {"a": 4.518, "c": 10.925}, "sites": [["Ba", "2g", 0, 0.5, 0.2549], ["Mg", "1a", 0, 0, 0], ["Zn", "1b", 0.5, 0.5, 0], ["Zn", "2g", 0, 0.5, 0.6274], ["Ge", "1c", 0.5, 0.5, 0.5], ["Ge", "1d", 0, 0, 0.5], ["Ge", "2g", 0, 0.5, 0.863]], "relaxed_in": "r²SCAN", "before_relaxation": {"source": "a calculated one from the Alexandria database", "space_group": "P-4m2", "cell": {"a": 4.546, "c": 11.101}, "sites": [["Ba", "2g", 0, 0.5, 0.2538], ["Mg", "1a", 0, 0, 0], ["Zn", "1b", 0.5, 0.5, 0], ["Zn", "2g", 0, 0.5, 0.6283], ["Ge", "1c", 0.5, 0.5, 0.5], ["Ge", "1d", 0, 0, 0.5], ["Ge", "2g", 0, 0.5, 0.8634]]}}, "notes_on_the_results": {"notes": ["The formation energy is relative to bcc Ba, hcp Mg, hcp Zn and diamond Ge.", "No lower state came from starting with parallel spins.", "Its electrons could fill whole bands, but these overlap the next by at least 0.80 eV."]}, "run_times": {"relaxation_and_ground_state": ["The learned potential PET-MAD, first guess at the structure, which DFT may not use (10 atoms): 14 s on 4 vCPUs (AMD EPYC).", "r²SCAN single point, 5 runs (10 atoms): from 7 s (144 k-points, light settings) to 28 s (384 k-points) on 4 vCPUs (AMD EPYC), summing to 78 s.", "r²SCAN relaxation (10 atoms, 192 k-points, 5 steps): 13 s on 16 vCPUs (AMD EPYC).", "r²SCAN single point with band energies (10 atoms, 196 k-points, bands at 121 k-points): 19 s on 16 vCPUs (AMD EPYC).", "Together these used 15 vCPU-minutes."]}}